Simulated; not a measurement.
{"material": "amorphous Nb₂O₅ on Si", "family": "amorphous insulators on silicon, germanium and other cubic channels", "design": {"channel": "Si", "host": "Nb", "guest": null, "share": 0.3, "nitrogen": 0}, "what": "one periodic stack of amorphous Nb₂O₅ and Si(001), with two interfaces", "formula": "Nb32O96Si88", "method": "A stack is periodic, with two abrupt interfaces on Si(001), and has no native oxide, interlayer, hydrogen or fixed charge. The insulator has just enough extra anions to take the electrons of the faces' cut bonds. The insulator was melted and quenched between the faces by the learned potential PET-MAD, with every mass set to 25 u, under restraints that keep the channel whole, its back bonds free of anions, the anions apart and the film unpolarised. Then r²SCAN relaxed it for up to about eight steps at one k-point, with the channel's inner planes held, and lined up the two sides by the potentials at their atoms. The insulator's edges are medians over 6 cells of the glass alone, which PET-MAD quenched and r²SCAN relaxed. They are from PBE0 with 1/ε∞ of exact exchange, in one snapshot of PET-MAD's zero-point and 300 K vibrations. The channel's edges are HSE06's at r²SCAN's lattice, with the valence edge raised as spin–orbit coupling raises r²SCAN's. The code is our DFT code, but for the channel's lattice and spin–orbit shift and the glass's ε∞, which are VASP's.", "check_against_measurements": {"summary": "This method failed its check, against internal photoemission from one group on 12 channels and photoemission from seven groups on silicon. Between channels, a change in the insulator's conduction edge over the channel's valence edge was 0.68 eV off (root mean square), where 0.5 was allowed and predicting no change gives 0.70. A change of insulator was 0.69 eV off for electrons, against 0.64, and 0.87 for holes, against 0.92. Without silica, both were about twice as far off as predicting no change. Against internal photoemission, the conduction edges of insulators other than silica lay 0.5 eV too low on silicon, on average, and 0.5 eV too high on germanium. Barriers for holes were 0.7 eV too high on average, and Al₂O₃'s and HfO₂'s on silicon 0.9 to 2.3 eV too high. Nine of the alloy channels weren't compared, SiGe among them. The channel's gap, which the barrier for electrons subtracts, is unchecked, as are the density, the permittivity and the bonds.", "properties": {}}, "caveats": ["The potential feels no long-range field, and it sets where the ions near the interface end up, and so the interface's dipole. Melting eight pairs again in r²SCAN moved their mean barriers by up to 0.7 eV, and the standard errors leave that out.", "A stack has a gap if r²SCAN gives it over 0.3 eV at its one k-point. The others are averaged in, and the mean is unsound if they are the majority.", "By our own rule, a cell is partly crystallised if its cations' strongest Bragg peak is over half a perfect crystal's. Glassy ones have 0.15 to 0.4 of it, and some lie between.", "The hybrid's gaps of these glasses can miss those of real films by about 2 eV either way. Silica's is 9.9 eV against a measured 8.9 (Afanas'ev and Stesmans, 2000)."], "this_stack": {"electron_barrier_ev": null, "hole_barrier_ev": null, "r2scan_gap_at_one_k_point_ev": 0.072}, "mean_of_all_stacks": {"electron_barrier_ev": null, "hole_barrier_ev": null, "percent_with_a_gap": 20.0}, "partly_crystallised": false, "strongest_bragg_peak_of_the_cations": 0.235, "mean_atom_of_the_channel_faces": {"bonds_to_insulator_anions": 2.125, "bonds_to_insulator_cations": 0.0, "bonds_along_the_face": 0.0, "share_with_under_four_bonds": 0.0}, "largest_force_left_ev_angstrom": 0.322, "quench_ps": 13.8, "structure_from_learned_potential": {"lattice_angstrom": [[10.88, 0.0, 0.0], [0.0, 10.88, 0.0], [0.0, 0.0, 34.659]], "sites_fractional": [["Si", 0.0167, 0.0333, 0.3842], ["Si", 0.2251, 0.2284, 0.3869], ["Si", 0.9596, 0.4443, 0.3945], ["Si", 0.2227, 0.7341, 0.403], ["Si", 0.5422, 0.0341, 0.3938], ["Si", 0.7219, 0.267, 0.4], ["Si", 0.513, 0.5311, 0.3955], ["Si", 0.7335, 0.7226, 0.3978], ["Si", 0.1143, 0.3702, 0.3505], ["Si", 0.3829, 0.1229, 0.3545], ["Si", 0.1258, 0.8694, 0.3535], ["Si", 0.3661, 0.633, 0.3555], ["Si", 0.6158, 0.3839, 0.3544], ["Si", 0.8631, 0.1402, 0.3517], ["Si", 0.6307, 0.8715, 0.3571], ["Si", 0.8737, 0.6144, 0.3578], ["Si", 0.9952, 0.2462, 0.3113], ["Si", 0.2529, 0.997, 0.3149], ["Si", 0.9964, 0.7448, 0.3158], ["Si", 0.2495, 0.5008, 0.3152], ["Si", 0.499, 0.2531, 0.3143], ["Si", 0.7516, 0.9979, 0.315], ["Si", 0.4989, 0.7513, 0.316], ["Si", 0.7491, 0.4995, 0.3149], ["Si", 0.125, 0.125, 0.2747], ["Si", 0.375, 0.375, 0.2747], ["Si", 0.125, 0.625, 0.2747], ["Si", 0.375, 0.875, 0.2747], ["Si", 0.625, 0.125, 0.2747], ["Si", 0.875, 0.375, 0.2747], ["Si", 0.625, 0.625, 0.2747], ["Si", 0.875, 0.875, 0.2747], ["Si", 0.0, 0.0, 0.2354], ["Si", 0.25, 0.25, 0.2354], ["Si", 0.0, 0.5, 0.2354], ["Si", 0.25, 0.75, 0.2354], ["Si", 0.5, 0.0, 0.2354], ["Si", 0.75, 0.25, 0.2354], ["Si", 0.5, 0.5, 0.2354], ["Si", 0.75, 0.75, 0.2354], ["Si", 0.125, 0.375, 0.1962], ["Si", 0.375, 0.125, 0.1962], ["Si", 0.125, 0.875, 0.1962], ["Si", 0.375, 0.625, 0.1962], ["Si", 0.625, 0.375, 0.1962], ["Si", 0.875, 0.125, 0.1962], ["Si", 0.625, 0.875, 0.1962], ["Si", 0.875, 0.625, 0.1962], ["Si", 0.0, 0.25, 0.157], ["Si", 0.25, 0.0, 0.157], ["Si", 0.0, 0.75, 0.157], ["Si", 0.25, 0.5, 0.157], ["Si", 0.5, 0.25, 0.157], ["Si", 0.75, 0.0, 0.157], ["Si", 0.5, 0.75, 0.157], ["Si", 0.75, 0.5, 0.157], ["Si", 0.125, 0.125, 0.1177], ["Si", 0.375, 0.375, 0.1177], ["Si", 0.125, 0.625, 0.1177], ["Si", 0.375, 0.875, 0.1177], ["Si", 0.625, 0.125, 0.1177], ["Si", 0.875, 0.375, 0.1177], ["Si", 0.625, 0.625, 0.1177], ["Si", 0.875, 0.875, 0.1177], ["Si", 0.9951, 0.0064, 0.0767], ["Si", 0.25, 0.2469, 0.0782], ["Si", 0.0034, 0.4977, 0.0812], ["Si", 0.2457, 0.7519, 0.0805], ["Si", 0.4996, 0.0068, 0.0778], ["Si", 0.7445, 0.2522, 0.0768], ["Si", 0.4972, 0.5061, 0.0784], ["Si", 0.7454, 0.7546, 0.078], ["Si", 0.1208, 0.3728, 0.0416], ["Si", 0.3767, 0.1308, 0.0362], ["Si", 0.1294, 0.8773, 0.0408], ["Si", 0.3646, 0.6297, 0.0409], ["Si", 0.6243, 0.3889, 0.0378], ["Si", 0.8619, 0.1263, 0.0351], ["Si", 0.6284, 0.8922, 0.0384], ["Si", 0.8831, 0.6241, 0.0443], ["Si", 0.9698, 0.2845, 0.0013], ["Si", 0.266, 0.9813, 0.0001], ["Si", 0.994, 0.7562, 0.0043], ["Si", 0.2579, 0.4816, 0.0026], ["Si", 0.4763, 0.2899, 0.9992], ["Si", 0.8052, 0.9647, 0.9836], ["Si", 0.4701, 0.7837, 0.0073], ["Si", 0.7768, 0.4992, 0.002], ["O", 0.0075, 0.893, 0.502], ["O", 0.9434, 0.9545, 0.6833], ["O", 0.5388, 0.2581, 0.9567], ["O", 0.1938, 0.8601, 0.5633], ["O", 0.3025, 0.4222, 0.6589], ["O", 0.3616, 0.6203, 0.8472], ["Nb", 0.5581, 0.283, 0.9037], ["O", 0.7016, 0.3925, 0.9005], ["O", 0.1788, 0.5083, 0.8112], ["Nb", 0.0578, 0.6196, 0.6988], ["Nb", 0.8082, 0.5095, 0.8773], ["O", 0.7448, 0.7386, 0.7762], ["Nb", 0.5906, 0.0371, 0.7467], ["O", 0.9565, 0.9831, 0.4258], ["O", 0.8783, 0.8503, 0.0019], ["O", 0.9789, 0.7977, 0.6068], ["Nb", 0.3874, 0.9076, 0.4661], ["O", 0.6925, 0.1744, 0.7549], ["O", 0.4637, 0.8097, 0.4964], ["O", 0.7591, 0.6654, 0.8926], ["Nb", 0.7951, 0.9026, 0.7927], ["O", 0.9306, 0.1536, 0.8892], ["O", 0.8706, 0.3901, 0.9879], ["Nb", 0.0226, 0.4861, 0.792], ["O", 0.6583, 0.1265, 0.3968], ["O", 0.1129, 0.0101, 0.7411], ["O", 0.8978, 0.6431, 0.6837], ["O", 0.5071, 0.3429, 0.7994], ["O", 0.7638, 0.3947, 0.771], ["Nb", 0.1209, 0.8728, 0.7721], ["O", 0.2553, 0.6992, 0.9131], ["O", 0.6737, 0.5195, 0.8326], ["O", 0.0809, 0.7552, 0.7343], ["O", 0.4583, 0.465, 0.4355], ["O", 0.1453, 0.9272, 0.829], ["Nb", 0.1403, 0.7856, 0.6137], ["O", 0.7886, 0.9495, 0.7407], ["O", 0.197, 0.3521, 0.5784], ["O", 0.7188, 0.885, 0.9505], ["O", 0.6224, 0.6269, 0.4098], ["O", 0.3238, 0.824, 0.4229], ["Nb", 0.3044, 0.084, 0.864], ["O", 0.1269, 0.1232, 0.4005], ["Nb", 0.1464, 0.9976, 0.5354], ["Nb", 0.9621, 0.8413, 0.4543], ["O", 0.0255, 0.7124, 0.9601], ["O", 0.4461, 0.1203, 0.7479], ["O", 0.2651, 0.1073, 0.5586], ["Nb", 0.1927, 0.4691, 0.6194], ["O", 0.8509, 0.3508, 0.4076], ["O", 0.4678, 0.8263, 0.8324], ["O", 0.1361, 0.947, 0.6349], ["Nb", 0.2445, 0.2613, 0.532], ["O", 0.7093, 0.7723, 0.6922], ["Nb", 0.839, 0.2406, 0.7769], ["Nb", 0.0125, 0.8593, 0.8585], ["O", 0.432, 0.1637, 0.8875], ["Nb", 0.0385, 0.1098, 0.6981], ["O", 0.7901, 0.9581, 0.6275], ["Nb", 0.527, 0.3572, 0.4752], ["O", 0.0465, 0.7032, 0.8739], ["O", 0.9815, 0.146, 0.645], ["Nb", 0.6699, 0.725, 0.9383], ["O", 0.3717, 0.8805, 0.9868], ["Nb", 0.0986, 0.6045, 0.9229], ["O", 0.7448, 0.5898, 0.9653], ["O", 0.3999, 0.3551, 0.7325], ["O", 0.0332, 0.4642, 0.4366], ["Nb", 0.8071, 0.1142, 0.858], ["O", 0.4479, 0.4047, 0.8856], ["O", 0.0608, 0.4839, 0.651], ["O", 0.593, 0.447, 0.5095], ["Nb", 0.2982, 0.4566, 0.8554], ["O", 0.0391, 0.2417, 0.9617], ["O", 0.218, 0.4334, 0.5007], ["O", 0.3273, 0.9281, 0.8859], ["O", 0.3661, 0.3865, 0.9884], ["O", 0.0433, 0.9341, 0.904], ["O", 0.399, 0.2631, 0.5029], ["O", 0.1591, 0.7069, 0.6647], ["O", 0.2169, 0.6212, 0.5969], ["O", 0.6653, 0.1461, 0.8872], ["O", 0.4912, 0.6027, 0.7778], ["O", 0.2768, 0.7945, 0.7755], ["Nb", 0.3612, 0.2392, 0.7825], ["O", 0.3413, 0.083, 0.8108], ["O", 0.1789, 0.527, 0.9657], ["O", 0.1671, 0.1451, 0.8904], ["O", 0.6547, 0.2943, 0.4436], ["O", 0.4981, 0.013, 0.4385], ["O", 0.6281, 0.0271, 0.6917], ["O", 0.5402, 0.704, 0.9744], ["O", 0.2469, 0.976, 0.4899], ["O", 0.1818, 0.4669, 0.8913], ["O", 0.0007, 0.3224, 0.7867], ["O", 0.2949, 0.2964, 0.8334], ["O", 0.7934, 0.2654, 0.8317], ["O", 0.5196, 0.8661, 0.7486], ["Nb", 0.9643, 0.9955, 0.6194], ["O", 0.2436, 0.6002, 0.4275], ["Nb", 0.611, 0.4717, 0.7869], ["O", 0.9193, 0.516, 0.8331], ["O", 0.1194, 0.1863, 0.5084], ["O", 0.9365, 0.5768, 0.7511], ["O", 0.1454, 0.4857, 0.7269], ["O", 0.5311, 0.7405, 0.904], ["Nb", 0.2512, 0.3551, 0.7096], ["Nb", 0.2, 0.4513, 0.4494], ["Nb", 0.7651, 0.9277, 0.6812], ["O", 0.8365, 0.9233, 0.8534], ["O", 0.6626, 0.5427, 0.73], ["O", 0.1788, 0.2088, 0.6876], ["O", 0.9305, 0.1962, 0.726], ["O", 0.1839, 0.032, 0.964], ["O", 0.6473, 0.9853, 0.8018], ["O", 0.8772, 0.0771, 0.8015], ["Nb", 0.4435, 0.7664, 0.7844], ["O", 0.9019, 0.0385, 0.9562], ["O", 0.2129, 0.2598, 0.7593], ["O", 0.9482, 0.512, 0.9105], ["O", 0.9672, 0.8265, 0.7983], ["Nb", 0.7816, 0.6529, 0.7287], ["Nb", 0.3806, 0.7598, 0.8812], ["Nb", 0.0537, 0.096, 0.9316], ["O", 0.0886, 0.7587, 0.4309], ["O", 0.2606, 0.3051, 0.4267], ["O", 0.8079, 0.7676, 0.4377], ["O", 0.002, 0.0353, 0.5684]]}, "structure_after_r2scan": {"lattice_angstrom": [[10.88, 0.0, 0.0], [0.0, 10.88, 0.0], [0.0, 0.0, 34.659]], "sites_fractional": [["Si", 0.0125, 0.0353, 0.3852], ["Si", 0.2236, 0.227, 0.3867], ["Si", 0.9631, 0.4438, 0.3945], ["Si", 0.2498, 0.7367, 0.3903], ["Si", 0.5461, 0.0349, 0.3941], ["Si", 0.7244, 0.2692, 0.3976], ["Si", 0.5099, 0.5321, 0.3912], ["Si", 0.7269, 0.7246, 0.3965], ["Si", 0.1152, 0.3695, 0.3501], ["Si", 0.3828, 0.1221, 0.3555], ["Si", 0.1173, 0.8693, 0.3549], ["Si", 0.3764, 0.6313, 0.349], ["Si", 0.6147, 0.3834, 0.3531], ["Si", 0.8635, 0.1422, 0.3509], ["Si", 0.6315, 0.8753, 0.3561], ["Si", 0.8735, 0.6143, 0.3592], ["Si", 0.9959, 0.2468, 0.3108], ["Si", 0.2512, 0.9953, 0.3158], ["Si", 0.9942, 0.7432, 0.3159], ["Si", 0.2477, 0.4988, 0.3137], ["Si", 0.4973, 0.2508, 0.3142], ["Si", 0.7527, 0.9997, 0.3143], ["Si", 0.5061, 0.7567, 0.3134], ["Si", 0.7499, 0.5003, 0.3149], ["Si", 0.125, 0.125, 0.2747], ["Si", 0.375, 0.375, 0.2747], ["Si", 0.125, 0.625, 0.2747], ["Si", 0.375, 0.875, 0.2747], ["Si", 0.625, 0.125, 0.2747], ["Si", 0.875, 0.375, 0.2747], ["Si", 0.625, 0.625, 0.2747], ["Si", 0.875, 0.875, 0.2747], ["Si", 0.0, 0.0, 0.2354], ["Si", 0.25, 0.25, 0.2354], ["Si", 0.0, 0.5, 0.2354], ["Si", 0.25, 0.75, 0.2354], ["Si", 0.5, 0.0, 0.2354], ["Si", 0.75, 0.25, 0.2354], ["Si", 0.5, 0.5, 0.2354], ["Si", 0.75, 0.75, 0.2354], ["Si", 0.125, 0.375, 0.1962], ["Si", 0.375, 0.125, 0.1962], ["Si", 0.125, 0.875, 0.1962], ["Si", 0.375, 0.625, 0.1962], ["Si", 0.625, 0.375, 0.1962], ["Si", 0.875, 0.125, 0.1962], ["Si", 0.625, 0.875, 0.1962], ["Si", 0.875, 0.625, 0.1962], ["Si", 0.0, 0.25, 0.157], ["Si", 0.25, 0.0, 0.157], ["Si", 0.0, 0.75, 0.157], ["Si", 0.25, 0.5, 0.157], ["Si", 0.5, 0.25, 0.157], ["Si", 0.75, 0.0, 0.157], ["Si", 0.5, 0.75, 0.157], ["Si", 0.75, 0.5, 0.157], ["Si", 0.125, 0.125, 0.1177], ["Si", 0.375, 0.375, 0.1177], ["Si", 0.125, 0.625, 0.1177], ["Si", 0.375, 0.875, 0.1177], ["Si", 0.625, 0.125, 0.1177], ["Si", 0.875, 0.375, 0.1177], ["Si", 0.625, 0.625, 0.1177], ["Si", 0.875, 0.875, 0.1177], ["Si", 0.9961, 0.0041, 0.0769], ["Si", 0.2525, 0.2452, 0.078], ["Si", 0.0062, 0.4951, 0.0812], ["Si", 0.2435, 0.7516, 0.0793], ["Si", 0.5034, 0.0037, 0.078], ["Si", 0.7474, 0.2486, 0.0767], ["Si", 0.4986, 0.5036, 0.0785], ["Si", 0.7491, 0.7518, 0.0784], ["Si", 0.1244, 0.3712, 0.0409], ["Si", 0.3802, 0.1265, 0.0364], ["Si", 0.121, 0.8747, 0.0385], ["Si", 0.3675, 0.6281, 0.0407], ["Si", 0.6275, 0.3853, 0.0382], ["Si", 0.8674, 0.1221, 0.0347], ["Si", 0.6353, 0.8894, 0.0387], ["Si", 0.8855, 0.6208, 0.044], ["Si", 0.9732, 0.281, 0.0016], ["Si", 0.2689, 0.9775, 0.0009], ["Si", 0.989, 0.7485, 0.0008], ["Si", 0.2671, 0.4768, 0.0032], ["Si", 0.4831, 0.2835, 0.9998], ["Si", 0.798, 0.9563, 0.9877], ["Si", 0.4752, 0.7832, 0.0091], ["Si", 0.7792, 0.4942, 0.0026], ["O", 0.9994, 0.9296, 0.5045], ["O", 0.9807, 0.9635, 0.6877], ["O", 0.5445, 0.2552, 0.9562], ["O", 0.2021, 0.885, 0.5589], ["O", 0.3535, 0.4272, 0.6512], ["O", 0.3951, 0.6477, 0.8383], ["Nb", 0.5595, 0.2896, 0.9036], ["O", 0.7059, 0.3955, 0.9029], ["O", 0.1794, 0.5512, 0.8143], ["Nb", 0.1129, 0.6336, 0.6963], ["Nb", 0.8151, 0.5189, 0.8842], ["O", 0.7956, 0.7306, 0.7765], ["Nb", 0.6389, 0.0491, 0.7532], ["O", 0.9403, 0.9933, 0.4253], ["O", 0.8542, 0.8104, 0.9883], ["O", 0.0097, 0.814, 0.6056], ["Nb", 0.3883, 0.9017, 0.4631], ["O", 0.7416, 0.1863, 0.7586], ["O", 0.4554, 0.7988, 0.4936], ["O", 0.7819, 0.6784, 0.8984], ["Nb", 0.8374, 0.8909, 0.7948], ["O", 0.9168, 0.1176, 0.8941], ["O", 0.8709, 0.3836, 0.9885], ["Nb", 0.0304, 0.4961, 0.7995], ["O", 0.6617, 0.1277, 0.3994], ["O", 0.1604, 0.0176, 0.7413], ["O", 0.9458, 0.6358, 0.6836], ["O", 0.5575, 0.3406, 0.7951], ["O", 0.8264, 0.4066, 0.7796], ["Nb", 0.1684, 0.8801, 0.7718], ["O", 0.2945, 0.6664, 0.9048], ["O", 0.6944, 0.5218, 0.8371], ["O", 0.1276, 0.7638, 0.7343], ["O", 0.4398, 0.4785, 0.4312], ["O", 0.1886, 0.9226, 0.8317], ["Nb", 0.1741, 0.8076, 0.6068], ["O", 0.828, 0.9561, 0.745], ["O", 0.2292, 0.3731, 0.5729], ["O", 0.7053, 0.9153, 0.95], ["O", 0.6145, 0.6289, 0.4074], ["O", 0.3315, 0.8291, 0.4172], ["Nb", 0.3046, 0.0781, 0.8665], ["O", 0.124, 0.1237, 0.4011], ["Nb", 0.1351, 0.0175, 0.526], ["Nb", 0.931, 0.8577, 0.4571], ["O", 0.0493, 0.704, 0.9596], ["O", 0.4888, 0.1203, 0.7575], ["O", 0.2801, 0.1239, 0.5543], ["Nb", 0.2391, 0.4866, 0.6142], ["O", 0.8534, 0.3498, 0.4072], ["O", 0.5114, 0.842, 0.8358], ["O", 0.1675, 0.9619, 0.6339], ["Nb", 0.2616, 0.2672, 0.5291], ["O", 0.7596, 0.7753, 0.6953], ["Nb", 0.8945, 0.2397, 0.7832], ["Nb", 0.0461, 0.8555, 0.8594], ["O", 0.4197, 0.1812, 0.8879], ["Nb", 0.0806, 0.1216, 0.6994], ["O", 0.8225, 0.9671, 0.6322], ["Nb", 0.524, 0.3752, 0.4708], ["O", 0.07, 0.6981, 0.8753], ["O", 0.0094, 0.1557, 0.6492], ["Nb", 0.6922, 0.7393, 0.9453], ["O", 0.3743, 0.8759, 0.9878], ["Nb", 0.1147, 0.59, 0.9218], ["O", 0.7462, 0.5788, 0.9646], ["O", 0.4485, 0.3496, 0.7274], ["O", 0.0393, 0.4587, 0.436], ["Nb", 0.8045, 0.103, 0.8564], ["O", 0.4571, 0.4229, 0.8865], ["O", 0.11, 0.4945, 0.6457], ["O", 0.5925, 0.4696, 0.5033], ["Nb", 0.3193, 0.4941, 0.8564], ["O", 0.0368, 0.2388, 0.9605], ["O", 0.2356, 0.4484, 0.4936], ["O", 0.3561, 0.9269, 0.8905], ["O", 0.3743, 0.3811, 0.9892], ["O", 0.0672, 0.9236, 0.9056], ["O", 0.4131, 0.2711, 0.5011], ["O", 0.1967, 0.7247, 0.6615], ["O", 0.2545, 0.645, 0.5941], ["O", 0.6575, 0.1579, 0.8812], ["O", 0.5478, 0.6085, 0.7771], ["O", 0.3288, 0.8134, 0.7736], ["Nb", 0.3908, 0.2579, 0.7812], ["O", 0.3367, 0.1236, 0.8145], ["O", 0.1977, 0.5151, 0.9633], ["O", 0.1651, 0.1368, 0.8886], ["O", 0.6494, 0.3105, 0.4401], ["O", 0.5078, 0.0045, 0.4392], ["O", 0.6651, 0.0313, 0.6981], ["O", 0.553, 0.7099, 0.9756], ["O", 0.2497, 0.9798, 0.4869], ["O", 0.187, 0.4587, 0.8869], ["O", 0.0472, 0.3265, 0.7963], ["O", 0.3356, 0.3674, 0.8216], ["O", 0.8233, 0.2596, 0.8355], ["O", 0.5783, 0.8722, 0.7587], ["Nb", 0.9957, 0.0066, 0.6209], ["O", 0.2206, 0.6165, 0.4175], ["Nb", 0.6596, 0.4722, 0.7883], ["O", 0.9282, 0.5276, 0.8409], ["O", 0.1234, 0.1906, 0.5066], ["O", 0.987, 0.5767, 0.7519], ["O", 0.2176, 0.5057, 0.7172], ["O", 0.561, 0.7388, 0.9059], ["Nb", 0.305, 0.3627, 0.702], ["Nb", 0.211, 0.4624, 0.4431], ["Nb", 0.8047, 0.9352, 0.6854], ["O", 0.8696, 0.9059, 0.8527], ["O", 0.7171, 0.5289, 0.7298], ["O", 0.2199, 0.2161, 0.6842], ["O", 0.9804, 0.208, 0.7303], ["O", 0.1944, 0.0329, 0.9637], ["O", 0.7021, 0.0011, 0.8092], ["O", 0.9224, 0.0796, 0.8056], ["Nb", 0.4875, 0.7668, 0.7894], ["O", 0.923, 0.0149, 0.9633], ["O", 0.2507, 0.2795, 0.7537], ["O", 0.962, 0.506, 0.9154], ["O", 0.0102, 0.836, 0.7973], ["Nb", 0.8322, 0.6437, 0.7277], ["Nb", 0.4155, 0.7664, 0.8818], ["Nb", 0.052, 0.0859, 0.935], ["O", 0.0459, 0.7673, 0.4396], ["O", 0.2626, 0.3035, 0.4261], ["O", 0.7824, 0.7805, 0.4373], ["O", 0.0195, 0.0589, 0.5719]]}, "definitions": "The barrier for holes is the channel's valence edge less the insulator's, and that for electrons is the insulator's conduction edge less the channel's. By our own rule, the glass's valence edge passes over one filled level for every 20 anions, which in oxides usually puts it 0.2 to 0.7 eV under the highest, and with nitrogen can put it further. Its conduction edge passes over up to as many empty levels that are spread over fewer than ten atoms.", "notes_on_the_results": {"why_null": "Most of this design's stacks have no gap, so charge can cross their interfaces and pin the line-up. The mean barriers are left null, as are those of each stack with no gap."}, "run_times": ["r²SCAN and HSE06 on the channel's crystal in our DFT code (8 atoms): 26 s on 16 vCPUs (Intel Xeon).", "melt, quench and vibrations of the glass with PET-MAD, 6 runs (98 atoms): 1,696 to 1,790 s each on 4 vCPUs (Intel Xeon).", "r²SCAN relaxation of the glass in our DFT code, 6 runs (98 atoms): 217 to 749 s each on 16 vCPUs (AMD EPYC, Intel Xeon).", "levels of the glass in our DFT code, once with HSE06 and twice with dielectric-dependent PBE0, 6 runs (98 atoms): 242 to 459 s each on 16 vCPUs (AMD EPYC).", "melt and quench of the insulator on the channel with PET-MAD, 10 runs (216 atoms): 587 to 1,181 s each on 16 vCPUs (AMD EPYC, Intel Xeon).", "r²SCAN relaxation of the stack in our DFT code, 10 runs (216 atoms): 174 to 783 s each on 16 vCPUs (AMD EPYC, Intel Xeon)."]}